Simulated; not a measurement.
{"material": "amorphous SiO₂/largely crystalline HfO₂ with an oxide layer of In", "family": "dipole layers between amorphous silica and largely crystalline hafnia", "design": {"dopant": "In", "codopant": null, "share": 50}, "added_cations_1e14_per_cm2": {"In": 7.26}, "method": "Learned potentials made this structure. NEP89 quenched the two films, and PET-MAD relaxed them, and then, with every mass set to 25 u, melted the middle of the stack at 5000 K, held it at 3200 K for 4.5 ps, cooled it to 1400 K in 9 ps and then to 100 K, and relaxed it. r²SCAN at 500 eV (PAW, Γ point, dipole correction) then relaxed it for up to 12 steps, towards 0.12 eV/Å. Atoms tagged 0 stayed where the potentials put them, and those tagged 2 moved as one body. The undoped stacks' and crystalline oxides' values were calculated beforehand in the DFT code, with the same PAW files. A threshold shift is the vacuum step of a blank, which is the same stack with a layer of HfO₂, less this stack's.", "check_against_measurements": "This method missed its check: for six elements, differences between mean shifts were 0.32 V off, where 0.25 was allowed and predicting no change gives 0.44. That supports a large change's direction, and not its size. The other quantities are unchecked. No measured shift was compared for In.", "limits": "There is no silicon channel, gate metal or fixed charge, and the layer was put at the interface by hand. The potentials have no explicit long-range electrostatics. PET-MAD's energies favour large dipoles more than r²SCAN's do, so it probably exaggerates differences between layers. The slab's free faces can set its gap. The melt's height is fixed by an assumed volume for each oxide, which the added thickness mostly repeats.", "note": "This is one small glass. Its step scatters from glass to glass by 0.6 to 1.2 V, depending on the layer, so only the mean of many is a prediction. A state's shares are as the DFT code divides it among the atoms, and another division would give other shares.", "zero_of_the_shifts": "The blank only adds HfO₂ to HfO₂, which should shift nothing, yet its vacuum step lies 0.26 ± 0.05 V from that of the stack with no layer, for an unknown cause. So the zero of these shifts is unsure by about that much, and those from the blank were mostly more negative than the measured ones. This layer's mean shift is negative from the blank and positive from the stack with no layer, so the calculation doesn't show which way it moves a threshold.", "threshold_shift_of_all_cells_V": {"mean": -0.026, "standard_error": 0.066, "cells": 124, "mean_from_the_stack_with_no_layer": 0.25}, "r2SCAN": {"vacuum_step_hafnia_less_silica_eV": -1.674, "slab_gap_eV": 3.238, "highest_filled_state_shares": {"Si": 0.0, "O": 0.94, "Hf": 0.01, "In": 0.04}, "lowest_empty_state_shares": {"Si": 0.05, "O": 0.58, "Hf": 0.03, "In": 0.34}, "threshold_shift_V": -0.258, "largest_force_left_eV_per_angstrom": 0.106, "dopants": {"In": {"effective_coordination_number": 4.73, "oxygen_bond_angstrom": 2.115, "share_of_its_oxygens_on_Si": 0.42, "share_of_its_oxygens_on_Hf": 0.68}}, "Si_O_Si_bridges": 40, "oxygens_on_one_Si": 16, "O_O_bonds": 0}, "structure_from_the_learned_potentials": {"cell_angstrom": [10.5, 10.5, 29.0], "elements": "Si O O O O Si Si O O O Si O Si O O Si Si O Si Si O O O O O O O Si O O Si O O O O O O O Si O Si Si O O Si O Si O O O O Si O O O O Si O O O Si O O Si O O Si O O Si Si Si O Hf Hf O O O O O O O O Hf O Hf O O O O O Hf O Hf O Hf O O O O O Hf Hf O O Hf Hf O O O O O Hf Hf O O O O Hf Hf O O O O Hf Hf O O O O Hf Hf O O Hf Hf O Hf Hf O O O Hf O O O O O O O O In In In In In O O In In O In O O", "tags": "00000101101101110010101010110010110000110110010101101101111000011010010022122212111111222121212112212111221211122211112212211211122222211221221111111111111111111111", "positions_angstrom": [[2.89, 8.423, 5.945], [7.888, 6.806, 6.293], [8.286, 2.009, 7.271], [9.665, 8.575, 5.797], [4.387, 8.602, 5.369], [6.179, 0.762, 15.522], [6.776, 9.222, 8.826], [4.18, 3.376, 9.948], [10.321, 2.676, 11.028], [8.072, 8.752, 7.962], [1.121, 1.063, 14.847], [4.624, 6.852, 11.512], [1.938, 3.24, 7.012], [6.93, 10.293, 10.011], [3.74, 8.512, 13.434], [8.279, 6.653, 9.761], [1.843, 8.073, 8.486], [3.144, 2.26, 6.532], [6.259, 6.424, 11.829], [1.388, 6.0, 6.486], [6.244, 2.116, 10.716], [4.971, 0.527, 5.78], [10.052, 0.991, 14.325], [1.742, 9.541, 5.587], [6.932, 7.715, 9.602], [8.966, 5.626, 8.481], [7.397, 5.749, 10.825], [4.78, 4.596, 13.65], [0.643, 9.047, 7.945], [0.4, 2.81, 6.708], [0.416, 1.316, 10.295], [2.182, 4.626, 6.249], [9.626, 7.408, 10.45], [0.02, 3.757, 13.399], [7.006, 9.18, 5.534], [5.868, 2.868, 6.224], [1.496, 6.551, 8.018], [10.315, 5.756, 6.189], [0.666, 6.927, 10.991], [5.486, 0.109, 12.288], [8.16, 8.385, 6.368], [6.698, 0.708, 11.361], [6.006, 0.964, 17.111], [10.125, 0.452, 6.317], [8.85, 5.644, 6.858], [4.992, 4.66, 15.296], [0.329, 9.528, 6.407], [1.695, 7.869, 10.063], [4.987, 1.571, 8.283], [0.072, 10.473, 11.067], [6.905, 7.705, 12.56], [9.874, 1.693, 7.289], [2.072, 1.527, 10.21], [8.012, 0.93, 12.313], [2.157, 7.042, 5.509], [1.781, 7.071, 12.262], [3.39, 7.138, 12.588], [2.109, 3.817, 11.391], [9.774, 8.406, 13.853], [5.635, 9.435, 7.699], [4.702, 1.822, 6.691], [6.578, 3.609, 8.585], [3.113, 8.473, 7.562], [0.526, 3.913, 11.856], [5.33, 0.681, 19.703], [1.97, 3.516, 8.597], [2.596, 3.073, 10.032], [10.328, 1.296, 8.774], [8.047, 4.34, 6.394], [5.517, 2.674, 9.389], [7.188, 3.207, 7.116], [5.518, 9.542, 6.086], [3.459, 2.109, 21.803], [10.458, 0.638, 23.196], [10.206, 4.56, 15.74], [6.954, 2.108, 21.808], [5.204, 4.596, 23.573], [5.209, 7.037, 23.624], [3.785, 9.09, 17.639], [5.21, 9.845, 23.569], [8.426, 0.566, 19.149], [1.741, 6.069, 19.642], [7.048, 5.933, 17.531], [3.243, 5.913, 15.795], [8.393, 4.582, 14.59], [0.156, 4.967, 19.611], [10.455, 4.636, 21.616], [10.453, 7.36, 21.811], [10.464, 9.887, 21.612], [2.027, 1.165, 13.519], [1.711, 9.842, 23.567], [3.547, 9.918, 19.464], [3.456, 4.637, 21.617], [3.48, 5.024, 19.461], [10.456, 2.111, 21.81], [6.962, 4.805, 19.446], [0.336, 1.204, 18.608], [3.457, 7.357, 21.813], [8.704, 4.596, 23.571], [7.002, 8.601, 17.924], [6.961, 7.356, 21.804], [6.899, 9.872, 19.51], [8.599, 7.336, 17.99], [1.698, 3.463, 19.917], [1.711, 1.784, 23.619], [3.459, 0.638, 23.194], [1.721, 2.52, 17.944], [8.703, 7.04, 23.631], [5.144, 8.659, 19.942], [6.681, 2.177, 14.845], [8.721, 3.508, 19.942], [3.463, 9.882, 21.612], [6.957, 5.89, 23.2], [8.705, 3.226, 22.098], [5.214, 3.476, 20.001], [3.628, 6.156, 17.704], [1.648, 4.888, 15.599], [1.511, 10.119, 15.572], [6.956, 0.64, 23.198], [8.706, 8.476, 22.096], [4.595, 0.312, 15.014], [1.704, 4.592, 23.572], [8.711, 9.849, 23.564], [1.678, 9.198, 19.856], [5.01, 2.181, 18.422], [1.706, 8.473, 22.095], [8.847, 5.999, 19.43], [8.7, 8.646, 19.938], [4.871, 7.703, 15.664], [5.204, 1.789, 23.626], [5.206, 3.228, 22.098], [5.21, 8.474, 22.097], [1.7, 7.035, 23.625], [6.957, 9.886, 21.615], [10.452, 5.888, 23.201], [3.38, 9.15, 15.701], [0.21, 4.046, 17.808], [1.707, 3.226, 22.096], [3.454, 5.888, 23.203], [8.958, 2.951, 16.308], [8.705, 1.789, 23.625], [6.958, 4.634, 21.616], [10.318, 9.91, 19.363], [2.119, 7.588, 15.637], [3.147, 1.121, 18.428], [10.056, 8.807, 17.659], [6.05, 5.172, 12.87], [9.7, 6.422, 16.459], [5.319, 5.973, 19.605], [1.304, 2.203, 15.987], [3.53, 3.584, 17.94], [6.958, 4.205, 16.03], [8.635, 2.541, 13.921], [3.989, 1.251, 13.168], [0.145, 8.319, 15.648], [5.878, 8.773, 13.884], [4.315, 3.202, 13.119], [0.207, 5.375, 11.185], [5.286, 7.404, 17.895], [8.924, 2.31, 18.23], [6.732, 3.361, 17.975], [9.604, 10.056, 12.776], [7.06, 10.015, 15.007], [3.6, 5.815, 13.615]]}, "structure_after_r2SCAN": {"cell_angstrom": [10.5, 10.5, 29.0], "elements": "Si O O O O Si Si O O O Si O Si O O Si Si O Si Si O O O O O O O Si O O Si O O O O O O O Si O Si Si O O Si O Si O O O O Si O O O O Si O O O Si O O Si O O Si O O Si Si Si O Hf Hf O O O O O O O O Hf O Hf O O O O O Hf O Hf O Hf O O O O O Hf Hf O O Hf Hf O O O O O Hf Hf O O O O Hf Hf O O O O Hf Hf O O O O Hf Hf O O Hf Hf O Hf Hf O O O Hf O O O O O O O O In In In In In O O In In O In O O", "tags": "00000101101101110010101010110010110000110110010101101101111000011010010022122212111111222121212112212111221211122211112212211211122222211221221111111111111111111111", "positions_angstrom": [[2.89, 8.423, 5.945], [7.888, 6.806, 6.293], [8.286, 2.009, 7.271], [9.665, 8.575, 5.797], [4.387, 8.602, 5.369], [6.159, 0.33, 15.351], [6.776, 9.222, 8.826], [4.204, 3.435, 9.904], [10.364, 2.608, 11.084], [8.072, 8.752, 7.962], [1.074, 0.61, 14.501], [4.609, 6.601, 11.309], [1.938, 3.24, 7.012], [7.005, 10.369, 9.878], [3.749, 8.228, 13.216], [8.244, 6.634, 9.715], [1.843, 8.073, 8.486], [3.144, 2.26, 6.532], [6.192, 6.069, 11.652], [1.388, 6.0, 6.486], [6.165, 2.07, 10.734], [4.971, 0.527, 5.78], [10.012, 0.615, 13.996], [1.742, 9.541, 5.587], [6.926, 7.747, 9.639], [8.966, 5.626, 8.481], [7.342, 5.588, 10.594], [4.652, 4.21, 13.336], [0.643, 9.047, 7.945], [0.4, 2.81, 6.708], [0.468, 1.298, 10.266], [2.182, 4.626, 6.249], [9.545, 7.421, 10.446], [0.261, 3.857, 13.353], [7.006, 9.18, 5.534], [5.868, 2.868, 6.224], [1.496, 6.551, 8.018], [10.315, 5.756, 6.189], [0.579, 6.884, 10.959], [5.485, -0.151, 12.081], [8.16, 8.385, 6.368], [6.646, 0.625, 11.258], [6.13, 0.409, 16.975], [10.125, 0.452, 6.317], [8.85, 5.644, 6.858], [4.943, 4.304, 14.963], [0.329, 9.528, 6.407], [1.613, 7.869, 10.06], [4.987, 1.571, 8.283], [0.143, 10.396, 10.91], [6.892, 7.177, 12.574], [9.874, 1.693, 7.289], [2.121, 1.546, 10.201], [7.988, 0.729, 12.171], [2.157, 7.042, 5.509], [1.775, 6.832, 12.14], [3.377, 6.852, 12.384], [2.111, 3.915, 11.285], [9.951, 7.999, 13.285], [5.635, 9.435, 7.699], [4.702, 1.822, 6.691], [6.578, 3.609, 8.585], [3.113, 8.473, 7.562], [0.548, 3.937, 11.774], [5.274, 0.39, 19.386], [1.97, 3.516, 8.597], [2.631, 3.092, 10.004], [10.328, 1.296, 8.774], [8.047, 4.34, 6.394], [5.518, 2.677, 9.381], [7.188, 3.207, 7.116], [5.518, 9.542, 6.086], [3.443, 1.768, 21.358], [10.442, 0.298, 22.751], [10.206, 4.179, 15.312], [6.938, 1.768, 21.363], [5.187, 4.255, 23.128], [5.193, 6.696, 23.179], [3.71, 8.739, 17.276], [5.194, 9.505, 23.124], [8.479, 0.244, 18.786], [1.695, 5.718, 19.212], [7.023, 5.591, 17.126], [3.216, 5.487, 15.548], [8.282, 4.139, 14.139], [0.121, 4.62, 19.187], [10.439, 4.296, 21.171], [10.437, 7.019, 21.366], [10.448, 9.547, 21.167], [1.995, 0.614, 13.19], [1.695, 9.502, 23.122], [3.511, 9.625, 19.051], [3.44, 4.296, 21.172], [3.452, 4.686, 19.063], [10.44, 1.77, 21.365], [6.961, 4.457, 19.026], [0.387, 0.832, 18.152], [3.44, 7.017, 21.368], [8.688, 4.255, 23.126], [7.0, 8.27, 17.482], [6.945, 7.015, 21.36], [6.864, 9.627, 19.006], [8.577, 7.02, 17.584], [1.71, 3.132, 19.475], [1.694, 1.444, 23.174], [3.443, 0.298, 22.749], [1.738, 2.226, 17.485], [8.686, 6.7, 23.186], [5.143, 8.356, 19.486], [6.512, 1.79, 14.712], [8.682, 3.16, 19.532], [3.446, 9.542, 21.168], [6.941, 5.549, 22.755], [8.689, 2.885, 21.653], [5.202, 3.138, 19.576], [3.594, 5.896, 17.409], [1.677, 4.4, 15.653], [1.402, 9.672, 15.256], [6.939, 0.3, 22.754], [8.69, 8.135, 21.651], [4.58, -0.087, 14.866], [1.688, 4.252, 23.127], [8.694, 9.508, 23.119], [1.665, 8.851, 19.439], [5.009, 1.846, 18.05], [1.69, 8.133, 21.65], [8.83, 5.655, 18.999], [8.672, 8.311, 19.472], [4.846, 7.336, 15.395], [5.188, 1.448, 23.181], [5.19, 2.887, 21.653], [5.193, 8.133, 21.652], [1.684, 6.694, 23.18], [6.941, 9.545, 21.17], [10.436, 5.548, 22.756], [3.279, 8.753, 15.362], [0.071, 3.592, 17.454], [1.691, 2.886, 21.651], [3.438, 5.547, 22.758], [8.995, 2.54, 15.859], [8.688, 1.448, 23.18], [6.942, 4.293, 21.172], [10.32, 9.556, 18.912], [2.085, 7.135, 15.251], [3.156, 0.817, 17.994], [10.045, 8.43, 17.211], [5.897, 4.672, 12.453], [9.642, 6.051, 15.993], [5.327, 5.621, 19.225], [1.351, 1.774, 15.574], [3.566, 3.275, 17.516], [6.903, 3.954, 15.66], [8.458, 2.067, 13.781], [3.95, 0.852, 12.988], [0.111, 7.859, 15.193], [5.868, 8.361, 13.76], [4.05, 2.827, 12.932], [0.074, 5.328, 11.058], [5.269, 7.095, 17.573], [8.969, 1.97, 17.819], [6.742, 2.991, 17.556], [9.541, 9.73, 12.419], [7.097, 9.676, 14.73], [3.551, 5.491, 13.356]]}, "run_times": ["melt and quench of 2 cells with the learned potential PET-MAD, 64 runs (164 atoms): 2,241 to 4,167 s each on 4 vCPUs (AMD EPYC, Intel Xeon).", "r²SCAN relaxation, 127 runs (164 atoms): 98 to 1,196 s each on 16 vCPUs (AMD EPYC, Intel Xeon).", "HSE06 single point, 4 runs (164 atoms): 420 to 508 s each on 16 vCPUs (AMD EPYC)."]}